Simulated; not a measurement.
{"formula": "Hf2GaAl", "space_group": "P2_1/m", "property": "electric field gradients and quadrupole couplings", "method": {"name": "r²SCAN", "program": "dft", "known_error": "In our tests on 74 crystals, 83 quadrupole couplings of various elements lay typically 10% from the measured ones, and within 25% four times in five, though small ones can be far off."}, "notes": ["The gradients are for atoms at rest. Vzz is the tensor's principal value of largest size. A coupling is the size of eQVzz/h, for the isotope's tabulated quadrupole moment Q (Stone, IAEA, INDC(NDS)-0833, 2021). A site's number counts its element's sites in the structure's order.", "Spin–orbit coupling is left out, which can move the gradients at and beside Hf. In our tests it moved some heavy elements' by next to nothing, and Bi's in Bi₂Se₃ by over half."], "caution": "Some of these results are doubtful; see the notes after them.", "values": {"sites": {"Hf1": {"Vzz_1e21_V_per_m2": -17.7, "asymmetry": 0.52, "isotope": "177Hf", "quadrupole_coupling_size_MHz": 1441, "highest_NQR_line_MHz": 300}, "Hf2": {"Vzz_1e21_V_per_m2": -17.8, "asymmetry": 0.34, "isotope": "177Hf", "quadrupole_coupling_size_MHz": 1448, "highest_NQR_line_MHz": 307}, "Ga": {"Vzz_1e21_V_per_m2": 5.06, "asymmetry": 0.12, "isotope": "69Ga", "quadrupole_coupling_size_MHz": 20.9, "highest_NQR_line_MHz": 10.5}, "Al": {"Vzz_1e21_V_per_m2": 1.84, "asymmetry": 0.43, "Vzz_axis": "along c", "isotope": "27Al", "quadrupole_coupling_size_MHz": 6.52, "highest_NQR_line_MHz": 1.89}}}, "structure": {"cell": {"a": 5.597, "b": 4.149, "c": 6.671, "beta": 107.28}, "sites": [["Hf", "2e", 0.1771, 0.25, 0.4186], ["Hf", "2e", 0.1773, 0.25, 0.9204], ["Ga", "2e", 0.6441, 0.25, 0.7866], ["Al", "2e", 0.6433, 0.25, 0.2849]], "relaxed_in": "r²SCAN", "starting_structure": "a calculated one from the Alexandria database"}, "ground_state": {"method": "r²SCAN", "program": "dft", "energy_above_hull_meV_per_atom": 39, "magnetic_order": "none"}, "notes_on_the_results": {"notes": ["By Löwdin's projections, Al's p orbital along the axis of Vzz holds 0.74 electrons, and the two across it 0.81 each on average. These counts move charge from anions to cations, so they compare only between sites with like neighbours, and to about 0.03 electron. In our tests an imbalance of under 0.2 electron followed the gradient poorly.", "At Hf1, Hf2 and Ga, a coarser mesh of k-points may change the gradient by up to a quarter, or by 0.04 × 10²¹ V/m² where it is small."]}, "run_times": {"this_property": ["r²SCAN single point with electric field gradients, 2 runs (8 atoms): 16 s (1,260 k-points) and 30 s (2,660 k-points) on 16 vCPUs (AMD EPYC).", "r²SCAN single point (8 atoms, 588 k-points): 17 s on 16 vCPUs (AMD EPYC).", "Together these used 17 vCPU-minutes."]}}